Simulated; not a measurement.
{"series": "Gases splitting across Si–N in hydrogenated amorphous silicon nitride (SiN:H) with 20% H", "what_changes": "the gas", "about": "These values are gathered from the members' own records, and the series may have further members that aren't given here. A pair of members is compared in the methods that have both. The methods disagree on it if two put it in opposite orders, each by more than any stated margin, and it's otherwise too close to tell if one is within that margin. Signs are counted likewise. A percentage is null where the mean size is within the margin. Agreement between methods doesn't show that they're right.", "quantities": [{"quantity": "the lowest top over the free gas, in eV", "methods_and_checks": ["Plane-wave PAW DFT in VASP 6.6.1, at Γ, in periodic amorphous cells with no surface, which a learned potential quenched or annealed and DFT relaxed. The learned potential PET-MAD searched the bonds, and r²SCAN+rVV10 repeated a few. The other methods are single points at its structures. A molecule H–Y splits across a bond M–X, to give M–Y and X–H. It reacts, with no second one to help it, and energies have no zero-point term. A top is a path's highest saddle, and its barrier counts from the lowest minimum found before it, inside the film. A lowest value is among the few bonds that DFT repeated, and a typical one is a mean over about three near the potential's median. Energies over the free gas include the strain of making room in a cell of fixed volume, which a surface would spare, and which can outweigh the bonds' own energies in a dense film or for a large molecule. At a metal, Y usually ends among several cations, of which M is only one and needn't be the nearest, so a film's different bonds can give much the same products. In a silicate X may have no second Si, so that the reaction there cuts no bridge between two Si. These reactions missed our thin check against measurements: the lowest energies of reaction were about 1.1 eV (530%) too low, the measured ones lay between our lowest and typical ones, and one of three orders was wrong. In small molecules all four functionals put such tops about 0.2 eV (15%) under CCSD(T)'s, so their agreement doesn't bound the error. A typical value is also unsure by about 0.2 eV (11 to 27%), from the choice of bonds. In films with a metal, a harder search moved values by up to 0.4 eV (about half their size), and a large molecule's typical ones by far more."], "members": [{"member": "H₂", "note": "M and X stay bonded.", "r²SCAN+rVV10": 1.22, "r²SCAN": 1.33, "rev-vdW-DF2": 1.29, "PBE0-D3(BJ)": 1.1}, {"member": "NH₃", "note": "With the gas taken from the path's start, the film relaxes to a form 0.13 eV over its first, so energies over the bare film may be too high by as much, and the barrier off by as much.", "r²SCAN+rVV10": 0.16, "r²SCAN": 0.43, "rev-vdW-DF2": 0.32, "PBE0-D3(BJ)": 0.09}, {"member": "H₂O", "note": "With the gas taken from the path's start, the film relaxes to a form 0.13 eV over its first, so energies over the bare film may be too high by as much, and the barrier off by as much.", "r²SCAN+rVV10": -0.08, "r²SCAN": 0.14, "rev-vdW-DF2": 0.08, "PBE0-D3(BJ)": -0.04}, {"member": "CH₃OH", "note": "Of the 5 bonds studied, the molecule falls apart with no barrier once it's put there at 1. The lowest start with no barrier lies about 0.1 eV over the free gas, in r²SCAN+rVV10."}, {"member": "HF", "note": "Of the 6 bonds studied, the molecule falls apart with no barrier once it's put there at 1. The lowest start with no barrier lies about 0.7 eV under the free gas, in r²SCAN+rVV10."}, {"member": "H₂S", "note": "With the gas taken from the path's start, the film relaxes to a form 0.13 eV over its first, so energies over the bare film may be too high by as much, and the barrier off by as much.", "r²SCAN+rVV10": 0.15, "r²SCAN": 0.55, "rev-vdW-DF2": 0.2, "PBE0-D3(BJ)": 0.01}, {"member": "HBr", "note": "Of the 4 bonds studied, the molecule splits at another bond first at 1 and falls apart with no barrier once it's put there at 3. The lowest start with no barrier lies about 0.0 eV over the free gas, in r²SCAN+rVV10."}], "agreement": {"margin": 0.1, "all methods": {"on_each_member's_sign": {"agree": 1, "disagree": 0, "too_close_to_tell": 3}, "on_each_pair's_order": {"agree": 4, "disagree": 1, "too_close_to_tell": 1}}, "r²SCAN against r²SCAN+rVV10": {"on_each_member's_sign": {"agree": 3, "disagree": 0, "too_close_to_tell": 1}, "on_each_pair's_order": {"agree": 5, "disagree": 0, "too_close_to_tell": 1}, "mean_difference": 0.25, "mean_absolute_difference_as_percent_of_the_mean_size": 62.1, "mean_absolute_difference_in_changes_between_members_as_percent_of_their_mean_size": 23.5}, "rev-vdW-DF2 against r²SCAN+rVV10": {"on_each_member's_sign": {"agree": 3, "disagree": 0, "too_close_to_tell": 1}, "on_each_pair's_order": {"agree": 5, "disagree": 0, "too_close_to_tell": 1}, "mean_difference": 0.11, "mean_absolute_difference_as_percent_of_the_mean_size": 27.3, "mean_absolute_difference_in_changes_between_members_as_percent_of_their_mean_size": 10.7}, "PBE0-D3(BJ) against r²SCAN+rVV10": {"on_each_member's_sign": {"agree": 1, "disagree": 0, "too_close_to_tell": 3}, "on_each_pair's_order": {"agree": 4, "disagree": 0, "too_close_to_tell": 2}, "mean_difference": -0.0725, "mean_absolute_difference_as_percent_of_the_mean_size": 23.0, "mean_absolute_difference_in_changes_between_members_as_percent_of_their_mean_size": 15.1}}}, {"quantity": "the barrier at the bond with the lowest top, in eV", "methods_and_checks": ["Plane-wave PAW DFT in VASP 6.6.1, at Γ, in periodic amorphous cells with no surface, which a learned potential quenched or annealed and DFT relaxed. The learned potential PET-MAD searched the bonds, and r²SCAN+rVV10 repeated a few. The other methods are single points at its structures. A molecule H–Y splits across a bond M–X, to give M–Y and X–H. It reacts, with no second one to help it, and energies have no zero-point term. A top is a path's highest saddle, and its barrier counts from the lowest minimum found before it, inside the film. A lowest value is among the few bonds that DFT repeated, and a typical one is a mean over about three near the potential's median. Energies over the free gas include the strain of making room in a cell of fixed volume, which a surface would spare, and which can outweigh the bonds' own energies in a dense film or for a large molecule. At a metal, Y usually ends among several cations, of which M is only one and needn't be the nearest, so a film's different bonds can give much the same products. In a silicate X may have no second Si, so that the reaction there cuts no bridge between two Si. These reactions missed our thin check against measurements: the lowest energies of reaction were about 1.1 eV (530%) too low, the measured ones lay between our lowest and typical ones, and one of three orders was wrong. In small molecules all four functionals put such tops about 0.2 eV (15%) under CCSD(T)'s, so their agreement doesn't bound the error. A typical value is also unsure by about 0.2 eV (11 to 27%), from the choice of bonds. In films with a metal, a harder search moved values by up to 0.4 eV (about half their size), and a large molecule's typical ones by far more."], "members": [{"member": "H₂", "note": "M and X stay bonded.", "r²SCAN+rVV10": 1.17, "r²SCAN": 1.16, "rev-vdW-DF2": 1.19, "PBE0-D3(BJ)": 1.11}, {"member": "NH₃", "note": "With the gas taken from the path's start, the film relaxes to a form 0.13 eV over its first, so energies over the bare film may be too high by as much, and the barrier off by as much.", "r²SCAN+rVV10": 0.67, "r²SCAN": 0.65, "rev-vdW-DF2": 0.74, "PBE0-D3(BJ)": 0.64}, {"member": "H₂O", "note": "With the gas taken from the path's start, the film relaxes to a form 0.13 eV over its first, so energies over the bare film may be too high by as much, and the barrier off by as much.", "r²SCAN+rVV10": 0.65, "r²SCAN": 0.64, "rev-vdW-DF2": 0.71, "PBE0-D3(BJ)": 0.65}, {"member": "CH₃OH", "note": "Of the 5 bonds studied, the molecule falls apart with no barrier once it's put there at 1."}, {"member": "HF", "note": "Of the 6 bonds studied, the molecule falls apart with no barrier once it's put there at 1."}, {"member": "H₂S", "note": "With the gas taken from the path's start, the film relaxes to a form 0.13 eV over its first, so energies over the bare film may be too high by as much, and the barrier off by as much.", "r²SCAN+rVV10": 0.18, "r²SCAN": 0.18, "rev-vdW-DF2": 0.16, "PBE0-D3(BJ)": 0.22}, {"member": "HBr", "note": "Of the 4 bonds studied, the molecule splits at another bond first at 1 and falls apart with no barrier once it's put there at 3."}], "agreement": {"margin": 0.1, "all methods": {"on_each_member's_sign": {"agree": 4, "disagree": 0}, "on_each_pair's_order": {"agree": 5, "disagree": 0, "too_close_to_tell": 1}}, "r²SCAN against r²SCAN+rVV10": {"on_each_member's_sign": {"agree": 4, "disagree": 0}, "on_each_pair's_order": {"agree": 5, "disagree": 0, "too_close_to_tell": 1}, "mean_difference": -0.01, "mean_absolute_difference_as_percent_of_the_mean_size": 1.5, "mean_absolute_difference_in_changes_between_members_as_percent_of_their_mean_size": 2.0}, "rev-vdW-DF2 against r²SCAN+rVV10": {"on_each_member's_sign": {"agree": 4, "disagree": 0}, "on_each_pair's_order": {"agree": 5, "disagree": 0, "too_close_to_tell": 1}, "mean_difference": 0.0325, "mean_absolute_difference_as_percent_of_the_mean_size": 6.4, "mean_absolute_difference_in_changes_between_members_as_percent_of_their_mean_size": 10.4}, "PBE0-D3(BJ) against r²SCAN+rVV10": {"on_each_member's_sign": {"agree": 4, "disagree": 0}, "on_each_pair's_order": {"agree": 5, "disagree": 0, "too_close_to_tell": 1}, "mean_difference": -0.0125, "mean_absolute_difference_as_percent_of_the_mean_size": 4.9, "mean_absolute_difference_in_changes_between_members_as_percent_of_their_mean_size": 11.0}}}, {"quantity": "the lowest energy of reaction, in eV", "methods_and_checks": ["Plane-wave PAW DFT in VASP 6.6.1, at Γ, in periodic amorphous cells with no surface, which a learned potential quenched or annealed and DFT relaxed. The learned potential PET-MAD searched the bonds, and r²SCAN+rVV10 repeated a few. The other methods are single points at its structures. A molecule H–Y splits across a bond M–X, to give M–Y and X–H. It reacts, with no second one to help it, and energies have no zero-point term. A top is a path's highest saddle, and its barrier counts from the lowest minimum found before it, inside the film. A lowest value is among the few bonds that DFT repeated, and a typical one is a mean over about three near the potential's median. Energies over the free gas include the strain of making room in a cell of fixed volume, which a surface would spare, and which can outweigh the bonds' own energies in a dense film or for a large molecule. At a metal, Y usually ends among several cations, of which M is only one and needn't be the nearest, so a film's different bonds can give much the same products. In a silicate X may have no second Si, so that the reaction there cuts no bridge between two Si. These reactions missed our thin check against measurements: the lowest energies of reaction were about 1.1 eV (530%) too low, the measured ones lay between our lowest and typical ones, and one of three orders was wrong. In small molecules all four functionals put such tops about 0.2 eV (15%) under CCSD(T)'s, so their agreement doesn't bound the error. A typical value is also unsure by about 0.2 eV (11 to 27%), from the choice of bonds. In films with a metal, a harder search moved values by up to 0.4 eV (about half their size), and a large molecule's typical ones by far more."], "members": [{"member": "H₂", "r²SCAN+rVV10": -0.69, "r²SCAN": -0.6, "rev-vdW-DF2": -0.53, "PBE0-D3(BJ)": -0.91}, {"member": "NH₃", "note": "With the gas taken from the path's start, the film relaxes to a form 0.13 eV over its first, so energies over the bare film may be too high by as much, and the barrier off by as much.", "r²SCAN+rVV10": -1.04, "r²SCAN": -0.78, "rev-vdW-DF2": -0.75, "PBE0-D3(BJ)": -1.16}, {"member": "H₂O", "note": "With the gas taken from the path's start, the film relaxes to a form 0.13 eV over its first, so energies over the bare film may be too high by as much, and the barrier off by as much.", "r²SCAN+rVV10": -1.56, "r²SCAN": -1.36, "rev-vdW-DF2": -1.27, "PBE0-D3(BJ)": -1.59}, {"member": "CH₃OH", "note": "With the gas taken from the path's start, the film relaxes to a form 0.13 eV over its first, so energies over the bare film may be too high by as much.", "r²SCAN+rVV10": -1.31, "r²SCAN": -0.87, "rev-vdW-DF2": -0.98, "PBE0-D3(BJ)": -1.4}, {"member": "HF", "r²SCAN+rVV10": -1.94, "r²SCAN": -1.78, "rev-vdW-DF2": -1.42, "PBE0-D3(BJ)": -1.92}, {"member": "H₂S", "note": "With the gas taken from the path's start, the film relaxes to a form 0.13 eV over its first, so energies over the bare film may be too high by as much, and the barrier off by as much.", "r²SCAN+rVV10": -1.08, "r²SCAN": -0.71, "rev-vdW-DF2": -0.83, "PBE0-D3(BJ)": -1.36}, {"member": "HBr", "note": "With the gas taken from the path's start, the film relaxes to a form 0.13 eV over its first, so energies over the bare film may be too high by as much.", "r²SCAN+rVV10": -1.27, "r²SCAN": -0.9, "rev-vdW-DF2": -1.03, "PBE0-D3(BJ)": -1.52}], "agreement": {"margin": 0.1, "all methods": {"on_each_member's_sign": {"agree": 7, "disagree": 0}, "on_each_pair's_order": {"agree": 16, "disagree": 0, "too_close_to_tell": 5}}, "r²SCAN against r²SCAN+rVV10": {"on_each_member's_sign": {"agree": 7, "disagree": 0}, "on_each_pair's_order": {"agree": 18, "disagree": 0, "too_close_to_tell": 3}, "mean_difference": 0.27, "mean_absolute_difference_as_percent_of_the_mean_size": 21.3, "mean_absolute_difference_in_changes_between_members_as_percent_of_their_mean_size": 32.7}, "rev-vdW-DF2 against r²SCAN+rVV10": {"on_each_member's_sign": {"agree": 7, "disagree": 0}, "on_each_pair's_order": {"agree": 19, "disagree": 0, "too_close_to_tell": 2}, "mean_difference": 0.297, "mean_absolute_difference_as_percent_of_the_mean_size": 23.4, "mean_absolute_difference_in_changes_between_members_as_percent_of_their_mean_size": 25.9}, "PBE0-D3(BJ) against r²SCAN+rVV10": {"on_each_member's_sign": {"agree": 7, "disagree": 0}, "on_each_pair's_order": {"agree": 17, "disagree": 0, "too_close_to_tell": 4}, "mean_difference": -0.139, "mean_absolute_difference_as_percent_of_the_mean_size": 11.4, "mean_absolute_difference_in_changes_between_members_as_percent_of_their_mean_size": 29.3}}}, {"quantity": "a typical top over the free gas, in eV", "methods_and_checks": ["Plane-wave PAW DFT in VASP 6.6.1, at Γ, in periodic amorphous cells with no surface, which a learned potential quenched or annealed and DFT relaxed. The learned potential PET-MAD searched the bonds, and r²SCAN+rVV10 repeated a few. The other methods are single points at its structures. A molecule H–Y splits across a bond M–X, to give M–Y and X–H. It reacts, with no second one to help it, and energies have no zero-point term. A top is a path's highest saddle, and its barrier counts from the lowest minimum found before it, inside the film. A lowest value is among the few bonds that DFT repeated, and a typical one is a mean over about three near the potential's median. Energies over the free gas include the strain of making room in a cell of fixed volume, which a surface would spare, and which can outweigh the bonds' own energies in a dense film or for a large molecule. At a metal, Y usually ends among several cations, of which M is only one and needn't be the nearest, so a film's different bonds can give much the same products. In a silicate X may have no second Si, so that the reaction there cuts no bridge between two Si. These reactions missed our thin check against measurements: the lowest energies of reaction were about 1.1 eV (530%) too low, the measured ones lay between our lowest and typical ones, and one of three orders was wrong. In small molecules all four functionals put such tops about 0.2 eV (15%) under CCSD(T)'s, so their agreement doesn't bound the error. A typical value is also unsure by about 0.2 eV (11 to 27%), from the choice of bonds. In films with a metal, a harder search moved values by up to 0.4 eV (about half their size), and a large molecule's typical ones by far more."], "members": [{"member": "H₂", "note": "It's over 3 bonds. M and X stay bonded at 2 of them.", "r²SCAN+rVV10": 2.51, "r²SCAN": 2.61, "rev-vdW-DF2": 2.52, "PBE0-D3(BJ)": 2.36}, {"member": "NH₃", "note": "It's over 3 bonds. M and X stay bonded at 3 of them.", "r²SCAN+rVV10": 3.35, "r²SCAN": 3.64, "rev-vdW-DF2": 3.35, "PBE0-D3(BJ)": 3.18}, {"member": "H₂O", "note": "It's over 3 bonds. The potential found a path of this reaction's own at only 14 of 24 random bonds. M and X stay bonded at 3 of them. A doubt at one of them: With the gas taken from the path's start, the film relaxes to a form 0.11 eV over its first, so energies over the bare film may be too high by as much, and the barrier off by as much.", "r²SCAN+rVV10": 1.87, "r²SCAN": 2.11, "rev-vdW-DF2": 1.94, "PBE0-D3(BJ)": 1.87}, {"member": "CH₃OH", "note": "It's over 3 bonds. The potential found a path of this reaction's own at only 11 of 24 random bonds. M and X stay bonded at 3 of them. A doubt at one of them: With the gas taken from the path's start, the film relaxes to a form 0.16 eV over its first, so energies over the bare film may be too high by as much, and the barrier off by as much. The path's stretches weren't all joined by saddles' own descents, so it may have a further hump. The path's own end is only 0.00 eV under its top, so the way on to the products' lowest form may pass higher.", "r²SCAN+rVV10": 2.75, "r²SCAN": 3.22, "rev-vdW-DF2": 2.87, "PBE0-D3(BJ)": 2.63}, {"member": "HF", "note": "It's over 3 bonds. The potential found a path of this reaction's own at only 10 of 24 random bonds. M and X stay bonded at 3 of them. A doubt at one of them: The path's own end is only 0.20 eV under its top, so the way on to the products' lowest form may pass higher. A doubt at one of them: The path's stretches weren't all joined by saddles' own descents, so it may have a further hump.", "r²SCAN+rVV10": 0.71, "r²SCAN": 0.9, "rev-vdW-DF2": 0.81, "PBE0-D3(BJ)": 0.85}, {"member": "H₂S", "note": "It's over 3 bonds. The potential found a path of this reaction's own at only 3 of 24 random bonds. M and X stay bonded at 1 of them. A doubt at one of them: With the gas taken from the path's start, the film relaxes to a form 0.13 eV over its first, so energies over the bare film may be too high by as much, and the barrier off by as much. A doubt at one of them: The path's stretches weren't all joined by saddles' own descents, so it may have a further hump.", "r²SCAN+rVV10": 2.79, "r²SCAN": 3.2, "rev-vdW-DF2": 2.71, "PBE0-D3(BJ)": 2.47}, {"member": "HBr", "note": "Of the 2 typical bonds studied, the molecule splits at another bond first at 1 and falls apart with no barrier once it's put there at 1."}], "agreement": {"margin": 0.1, "all methods": {"on_each_member's_sign": {"agree": 6, "disagree": 0}, "on_each_pair's_order": {"agree": 14, "disagree": 0, "too_close_to_tell": 1}}, "r²SCAN against r²SCAN+rVV10": {"on_each_member's_sign": {"agree": 6, "disagree": 0}, "on_each_pair's_order": {"agree": 14, "disagree": 0, "too_close_to_tell": 1}, "mean_difference": 0.283, "mean_absolute_difference_as_percent_of_the_mean_size": 12.2, "mean_absolute_difference_in_changes_between_members_as_percent_of_their_mean_size": 15.8}, "rev-vdW-DF2 against r²SCAN+rVV10": {"on_each_member's_sign": {"agree": 6, "disagree": 0}, "on_each_pair's_order": {"agree": 14, "disagree": 0, "too_close_to_tell": 1}, "mean_difference": 0.0367, "mean_absolute_difference_as_percent_of_the_mean_size": 2.7, "mean_absolute_difference_in_changes_between_members_as_percent_of_their_mean_size": 8.4}, "PBE0-D3(BJ) against r²SCAN+rVV10": {"on_each_member's_sign": {"agree": 6, "disagree": 0}, "on_each_pair's_order": {"agree": 14, "disagree": 0, "too_close_to_tell": 1}, "mean_difference": -0.103, "mean_absolute_difference_as_percent_of_the_mean_size": 6.4, "mean_absolute_difference_in_changes_between_members_as_percent_of_their_mean_size": 17.5}}}, {"quantity": "a typical barrier, in eV"}, {"quantity": "a typical energy of reaction, in eV", "methods_and_checks": ["Plane-wave PAW DFT in VASP 6.6.1, at Γ, in periodic amorphous cells with no surface, which a learned potential quenched or annealed and DFT relaxed. The learned potential PET-MAD searched the bonds, and r²SCAN+rVV10 repeated a few. The other methods are single points at its structures. A molecule H–Y splits across a bond M–X, to give M–Y and X–H. It reacts, with no second one to help it, and energies have no zero-point term. A top is a path's highest saddle, and its barrier counts from the lowest minimum found before it, inside the film. A lowest value is among the few bonds that DFT repeated, and a typical one is a mean over about three near the potential's median. Energies over the free gas include the strain of making room in a cell of fixed volume, which a surface would spare, and which can outweigh the bonds' own energies in a dense film or for a large molecule. At a metal, Y usually ends among several cations, of which M is only one and needn't be the nearest, so a film's different bonds can give much the same products. In a silicate X may have no second Si, so that the reaction there cuts no bridge between two Si. These reactions missed our thin check against measurements: the lowest energies of reaction were about 1.1 eV (530%) too low, the measured ones lay between our lowest and typical ones, and one of three orders was wrong. In small molecules all four functionals put such tops about 0.2 eV (15%) under CCSD(T)'s, so their agreement doesn't bound the error. A typical value is also unsure by about 0.2 eV (11 to 27%), from the choice of bonds. In films with a metal, a harder search moved values by up to 0.4 eV (about half their size), and a large molecule's typical ones by far more."], "members": [{"member": "H₂", "note": "It's over 3 bonds. M and X stay bonded at 2 of them.", "r²SCAN+rVV10": 1.69, "r²SCAN": 1.79, "rev-vdW-DF2": 1.75, "PBE0-D3(BJ)": 1.46}, {"member": "NH₃", "note": "It's over 3 bonds. M and X stay bonded at 3 of them.", "r²SCAN+rVV10": 2.38, "r²SCAN": 2.67, "rev-vdW-DF2": 2.4, "PBE0-D3(BJ)": 2.2}, {"member": "H₂O", "note": "It's over 3 bonds. The potential found a path of this reaction's own at only 14 of 24 random bonds. M and X stay bonded at 3 of them. A doubt at one of them: With the gas taken from the path's start, the film relaxes to a form 0.11 eV over its first, so energies over the bare film may be too high by as much, and the barrier off by as much.", "r²SCAN+rVV10": 1.2, "r²SCAN": 1.44, "rev-vdW-DF2": 1.3, "PBE0-D3(BJ)": 1.18}, {"member": "CH₃OH", "note": "It's over 3 bonds. The potential found a path of this reaction's own at only 11 of 24 random bonds. M and X stay bonded at 3 of them. A doubt at one of them: With the gas taken from the path's start, the film relaxes to a form 0.16 eV over its first, so energies over the bare film may be too high by as much, and the barrier off by as much.", "r²SCAN+rVV10": 2.08, "r²SCAN": 2.55, "rev-vdW-DF2": 2.23, "PBE0-D3(BJ)": 1.95}, {"member": "HF", "note": "It's over 3 bonds. The potential found a path of this reaction's own at only 10 of 24 random bonds. M and X stay bonded at 3 of them.", "r²SCAN+rVV10": 0.33, "r²SCAN": 0.51, "rev-vdW-DF2": 0.48, "PBE0-D3(BJ)": 0.44}, {"member": "H₂S", "note": "It's over 3 bonds. The potential found a path of this reaction's own at only 3 of 24 random bonds. M and X stay bonded at 1 of them. A doubt at one of them: With the gas taken from the path's start, the film relaxes to a form 0.13 eV over its first, so energies over the bare film may be too high by as much, and the barrier off by as much.", "r²SCAN+rVV10": 2.1, "r²SCAN": 2.5, "rev-vdW-DF2": 2.09, "PBE0-D3(BJ)": 1.72}, {"member": "HBr", "note": "It's over 2 bonds. The potential found a path of this reaction's own at only 2 of 24 random bonds. A doubt at one of them: With the gas taken from the path's start, the film relaxes to a form 0.13 eV over its first, so energies over the bare film may be too high by as much.", "r²SCAN+rVV10": -0.05, "r²SCAN": 0.32, "rev-vdW-DF2": 0.13, "PBE0-D3(BJ)": -0.32}], "agreement": {"margin": 0.1, "all methods": {"on_each_member's_sign": {"agree": 6, "disagree": 1}, "on_each_pair's_order": {"agree": 20, "disagree": 0, "too_close_to_tell": 1}}, "r²SCAN against r²SCAN+rVV10": {"on_each_member's_sign": {"agree": 6, "disagree": 0, "too_close_to_tell": 1}, "on_each_pair's_order": {"agree": 20, "disagree": 0, "too_close_to_tell": 1}, "mean_difference": 0.293, "mean_absolute_difference_as_percent_of_the_mean_size": 20.9, "mean_absolute_difference_in_changes_between_members_as_percent_of_their_mean_size": 14.3}, "rev-vdW-DF2 against r²SCAN+rVV10": {"on_each_member's_sign": {"agree": 6, "disagree": 0, "too_close_to_tell": 1}, "on_each_pair's_order": {"agree": 20, "disagree": 0, "too_close_to_tell": 1}, "mean_difference": 0.0929, "mean_absolute_difference_as_percent_of_the_mean_size": 6.8, "mean_absolute_difference_in_changes_between_members_as_percent_of_their_mean_size": 7.9}, "PBE0-D3(BJ) against r²SCAN+rVV10": {"on_each_member's_sign": {"agree": 6, "disagree": 0, "too_close_to_tell": 1}, "on_each_pair's_order": {"agree": 20, "disagree": 0, "too_close_to_tell": 1}, "mean_difference": -0.157, "mean_absolute_difference_as_percent_of_the_mean_size": 13.4, "mean_absolute_difference_in_changes_between_members_as_percent_of_their_mean_size": 17.7}}}]}